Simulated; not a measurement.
{"title": "Al in place of In, by its depth in InP(001)-2×4 with mixed dimers", "sort": "surface segregation", "process": "epitaxy on InP from the vapour, or its doping, pretreatment or contamination", "equation": "Al (deep) + In (shallow) → Al (shallow) + In (deep)", "surface": "InP(001)-2×4 with mixed dimers: one In–P dimer on a whole layer of paired In atoms. It is clean.", "series": [{"series": "surface segregation, as the dopant changes (its sublattice: cation sites; crystal: InP; face: (001)-2×4 with mixed dimers; cover: none)", "what_changes": "the dopant", "here": "Al"}, {"series": "surface segregation, as the crystal changes (dopant: Al; its sublattice: cation sites; face: (001)-2×4 with mixed dimers; cover: none)", "what_changes": "the crystal", "here": "InP"}, {"series": "surface segregation, as the face changes (dopant: Al; its sublattice: cation sites; crystal: InP; cover: none)", "what_changes": "the face", "here": "(001)-2×4 with mixed dimers"}], "method": {"slab": "The slab has 11 atomic layers, and was built at the bulk's r²SCAN+rVV10 lattice constants. Its lowest two layers are held, as is the underside's ending of H on three dangling bonds in four. The top's reconstruction and cover were chosen, and weren't tested against others. The dopant was relaxed from the lattice's sites. No other form, such as an interstitial, was searched for. For this record DFT relaxed all but the 56 held atoms of the slab's 188 (AlIn₈₁P₈₂H₂₄), in a periodic cell of 16.65 by 16.65 Å at 90° (2.77 nm²) that is 27.5 Å high.", "dft": "Plane-wave PAW DFT in our DFT code, with a cutoff of 510 eV (around which the plane waves fade out), the single k-point (0.25, 0.25), Gaussian smearing of 0.02 eV and a dipole correction. Structures were converged on r²SCAN+rVV10's own forces, to 0.03 eV/Å unless a doubt says otherwise, by our optimiser, in which a learned potential only chooses the next point. Each energy is then a single point with a search for lower electronic states, magnetic ones included. The values in HSE06-D3(BJ), rev-vdW-DF2, RPBE and ωB97M-V are such single points on r²SCAN+rVV10's structures, and not those methods' own minima or saddles. RPBE has no dispersion term, so can put a state that dispersion binds, as it does a large adsorbed molecule, far too high.", "search": "Each slab was relaxed by DFT from the built lattice, with no search for rebuilt forms, so a lower form may exist."}, "known_errors": ["This sort of step missed our check against measurements. Against 6 measured segregation enthalpies on Si(001) and Ge(001), r²SCAN+rVV10 was off by 0.29 eV on average (53% of their mean size), and too low in 4. On the same structures the error was 0.30 eV (53%) in HSE06-D3(BJ), 0.26 eV (47%) in rev-vdW-DF2, 0.28 eV (51%) in RPBE. Of 9 differences over 0.3 eV between those cases, r²SCAN+rVV10 had the right sign in 8, and was off by 0.39 eV (72%) on average. The references are all one laboratory's, from growth that may not have reached equilibrium, and no compound was checked.", "On our structures, mostly of non-metals, VASP's single points repeated 133 of r²SCAN+rVV10's barriers to 0.008 eV on average (1% of their mean size), and 159 reaction energies to 0.012 eV (1%). A finer k-mesh moved such values by under 0.01 eV on average (under 1%), and by 0.17 eV at most.", "Segregation energies can depend more on the k-mesh than that average, where the dopant gives a carrier. A dopant can also give its carrier to the surface's own states, and its energy then needn't have levelled off by the deep reference's layer.", "Energies are electronic ones, extrapolated to no smearing, with no zero-point, thermal or entropy terms and no spin–orbit coupling. They hold for this slab and coverage, and the slab's size wasn't varied for this case."], "values": [{"quantity": "segregation energy to the top atomic layer", "definition": "The neutral slab's energy with the Al atom there, less that with it in the sixth atomic layer, so it's negative where the shallower site is favoured. There is one Al atom to 277 Å² of the face, so neither state is the dilute bulk's. Where a layer has several such sites, the lowest counts.", "eV": {"r²SCAN+rVV10": 0.98, "HSE06-D3(BJ)": 0.97, "rev-vdW-DF2": 1.01, "RPBE": 0.99, "ωB97M-V": 0.95}, "agreement": "The slab's 4 methods with dispersion agree on the sign, and span 0.06 eV, or 6% of r²SCAN+rVV10's value. RPBE, without dispersion, has the same sign as r²SCAN+rVV10."}, {"quantity": "segregation energy to the second atomic layer (a fourfold site next to one cation)", "definition": "As for the value before, at this site.", "eV": {"r²SCAN+rVV10": 0.32, "HSE06-D3(BJ)": 0.31, "rev-vdW-DF2": 0.33, "RPBE": 0.29, "ωB97M-V": 0.3}, "agreement": "The slab's 4 methods with dispersion agree on the sign, and span 0.03 eV, or 9% of r²SCAN+rVV10's value. RPBE, without dispersion, has the same sign as r²SCAN+rVV10."}, {"quantity": "segregation energy to the second atomic layer (a fourfold site next to two cations)", "definition": "As for the value before, at this site.", "eV": {"r²SCAN+rVV10": 0.7, "HSE06-D3(BJ)": 0.68, "rev-vdW-DF2": 0.71, "RPBE": 0.64, "ωB97M-V": 0.71}, "agreement": "The slab's 4 methods with dispersion agree on the sign, and span 0.03 eV, or 4% of r²SCAN+rVV10's value. RPBE, without dispersion, has the same sign as r²SCAN+rVV10."}, {"quantity": "segregation energy to the second atomic layer (a threefold site next to one cation)", "definition": "As for the value before, at this site.", "eV": {"r²SCAN+rVV10": 0.72, "HSE06-D3(BJ)": 0.71, "rev-vdW-DF2": 0.7, "RPBE": 0.66, "ωB97M-V": 0.7}, "agreement": "The slab's 4 methods with dispersion agree on the sign, and span 0.02 eV, or 3% of r²SCAN+rVV10's value. RPBE, without dispersion, has the same sign as r²SCAN+rVV10."}, {"quantity": "segregation energy to the fourth atomic layer", "definition": "As for the value before, at this site.", "eV": {"r²SCAN+rVV10": -0.05, "HSE06-D3(BJ)": -0.07, "rev-vdW-DF2": -0.04, "RPBE": -0.05, "ωB97M-V": -0.08}, "agreement": "The slab's 4 methods with dispersion agree on the sign, and span 0.04 eV. RPBE, without dispersion, has the same sign as r²SCAN+rVV10."}], "states": {"about": "All of these are r²SCAN+rVV10's, unless a key names another method. An atom's number is its place in the cell, and a bonded neighbour is any atom within about 1.3 times the sum of the covalent radii, which at a saddle can be a mere contact. A slab's gap and edges are those of the whole thin slab at its k-points, surface states and underside included, so they aren't the material's own. Those points omit Γ, so they can overstate even the slab's gap, and serve only to compare states. The dipole is the whole cell's, and is positive where its positive end is on top.", "each": [{"state": "Al in the top atomic layer", "formula": "AlIn₈₁P₈₂H₂₄", "forms_relaxed_by_dft": 1, "bonded_neighbours_Å": {"Al2": "P3 2.34, In11 2.70, In10 2.70"}, "bader_charges_e": {"Al2": 1.41}, "gap_eV": {"r²SCAN+rVV10": 1.42, "HSE06-D3(BJ)": 1.74}, "band_edges_from_the_vacuum_eV": {"r²SCAN+rVV10": {"highest_filled": -4.71, "lowest_empty": -3.29}, "HSE06-D3(BJ)": {"highest_filled": -4.81, "lowest_empty": -3.07}}, "dipole_e_Å": 0.27, "positions_Å": "Al2 8.39 7.51 21.20; P3 8.39 9.81 21.64; In10 6.14 6.30 20.30; In11 10.64 6.31 20.30"}, {"state": "Al in the second atomic layer (a fourfold site next to one cation)", "formula": "AlIn₈₁P₈₂H₂₄", "forms_relaxed_by_dft": 1, "bonded_neighbours_Å": {"Al14": "P30 2.36, P3 2.36, P34 2.38, In13 2.98"}, "bader_charges_e": {"Al14": 2.0}, "gap_eV": {"r²SCAN+rVV10": 1.45, "HSE06-D3(BJ)": 1.74}, "band_edges_from_the_vacuum_eV": {"r²SCAN+rVV10": {"highest_filled": -4.69, "lowest_empty": -3.24}, "HSE06-D3(BJ)": {"highest_filled": -4.76, "lowest_empty": -3.02}}, "dipole_e_Å": 0.28, "positions_Å": "P3 8.24 10.05 21.50; In13 3.58 10.37 20.02; Al14 6.55 10.30 19.87; P30 6.29 8.35 18.58; P34 6.35 12.40 18.76"}, {"state": "Al in the second atomic layer (a fourfold site next to two cations)", "formula": "AlIn₈₁P₈₂H₂₄", "forms_relaxed_by_dft": 1, "bonded_neighbours_Å": {"Al10": "P30 2.41, P26 2.41, In2 2.71, In9 2.75"}, "bader_charges_e": {"Al10": 1.58}, "gap_eV": {"r²SCAN+rVV10": 1.4, "HSE06-D3(BJ)": 1.7}, "band_edges_from_the_vacuum_eV": {"r²SCAN+rVV10": {"highest_filled": -4.68, "lowest_empty": -3.28}, "HSE06-D3(BJ)": {"highest_filled": -4.75, "lowest_empty": -3.05}}, "dipole_e_Å": 0.25, "positions_Å": "In2 8.24 7.36 21.26; In9 3.35 6.27 19.80; Al10 6.09 6.31 19.97; P26 6.35 4.27 18.71; P30 6.28 8.22 18.52"}, {"state": "Al in the second atomic layer (a threefold site next to one cation)", "formula": "AlIn₈₁P₈₂H₂₄", "forms_relaxed_by_dft": 1, "bonded_neighbours_Å": {"Al9": "P29 2.34, P25 2.35, In10 2.74"}, "bader_charges_e": {"Al9": 1.53}, "gap_eV": {"r²SCAN+rVV10": 1.39, "HSE06-D3(BJ)": 1.69}, "band_edges_from_the_vacuum_eV": {"r²SCAN+rVV10": {"highest_filled": -4.7, "lowest_empty": -3.31}, "HSE06-D3(BJ)": {"highest_filled": -4.78, "lowest_empty": -3.08}}, "dipole_e_Å": 0.24, "positions_Å": "Al9 3.14 6.26 19.57; In10 5.79 6.32 20.25; P25 2.24 4.20 18.89; P29 2.23 8.29 18.84"}, {"state": "Al in the fourth atomic layer", "formula": "AlIn₈₁P₈₂H₂₄", "forms_relaxed_by_dft": 5, "bonded_neighbours_Å": {"Al47": "P30 2.37, P31 2.37, P59 2.38, P63 2.39"}, "bader_charges_e": {"Al47": 2.19}, "gap_eV": {"r²SCAN+rVV10": 1.4, "HSE06-D3(BJ)": 1.69}, "band_edges_from_the_vacuum_eV": {"r²SCAN+rVV10": {"highest_filled": -4.67, "lowest_empty": -3.27}, "HSE06-D3(BJ)": {"highest_filled": -4.74, "lowest_empty": -3.04}}, "dipole_e_Å": 0.28, "positions_Å": "P30 6.43 8.26 18.42; P31 10.36 8.26 18.42; Al47 8.39 8.31 17.09; P59 8.39 6.35 15.74; P63 8.39 10.33 15.80"}, {"state": "Al in the sixth atomic layer", "formula": "AlIn₈₁P₈₂H₂₄", "forms_relaxed_by_dft": 2, "bonded_neighbours_Å": {"Al74": "P59 2.38, P94 2.39, P90 2.39, P58 2.40"}, "bader_charges_e": {"Al74": 2.19}, "gap_eV": {"r²SCAN+rVV10": 1.43, "HSE06-D3(BJ)": 1.73}, "band_edges_from_the_vacuum_eV": {"r²SCAN+rVV10": {"highest_filled": -4.69, "lowest_empty": -3.26}, "HSE06-D3(BJ)": {"highest_filled": -4.77, "lowest_empty": -3.03}}, "dipole_e_Å": 0.28, "positions_Å": "P58 4.34 6.22 15.61; P59 8.26 6.22 15.56; Al74 6.29 6.23 14.22; P90 6.29 4.28 12.84; P94 6.32 8.21 12.90"}]}, "run_times": ["r²SCAN+rVV10 relaxation in our DFT code, with the learned potential PET-MAD choosing the steps, 11 runs (188 atoms): 308 to 2,796 s each on 16 vCPUs (AMD EPYC, Intel Xeon).", "r²SCAN+rVV10 single point in our DFT code, with a search for lower electronic states, 11 runs (188 atoms): 230 to 1,025 s each on 16 vCPUs (AMD EPYC, Intel Xeon).", "rev-vdW-DF2 single point in our DFT code, with a search for lower electronic states, 6 runs (188 atoms): 212 to 603 s each on 16 vCPUs (AMD EPYC, Intel Xeon).", "RPBE single point in our DFT code, with a search for lower electronic states, 6 runs (188 atoms): 159 to 693 s each on 16 vCPUs (AMD EPYC, Intel Xeon).", "HSE06-D3(BJ) single point in our DFT code, with a search for lower electronic states, 6 runs (188 atoms): 1,946 to 5,018 s each on 32 vCPUs (AMD EPYC 9755, Intel Xeon).", "ωB97M-V single point in our DFT code, with a search for lower electronic states, 6 runs (188 atoms): 3,862 to 8,746 s each on 32 vCPUs (AMD EPYC 9755, Intel Xeon)."]}